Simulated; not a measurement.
{"formula": "MoMn4Ga", "space_group": "F-43m", "property": "electric field gradients and quadrupole couplings", "method": {"name": "r²SCAN", "program": "dft", "known_error": "In our tests on 74 crystals, none a known magnet or with a U, 83 quadrupole couplings lay typically 10% from the measured ones, but small ones can be far off, and in four salts with nearly degenerate d orbitals Fe's Mössbauer splittings were mostly 1.6 to 3 times too large."}, "notes": ["The gradients are for atoms at rest. Vzz is the tensor's principal value of largest size. A coupling is the size of eQVzz/h, for the isotope's tabulated quadrupole moment Q (Stone, IAEA, INDC(NDS)-0833, 2021).", "The gradients are those of the magnetic state, whose order, uneven filling of the orbitals or slight distortion can give a site a gradient or an asymmetry that the structure's symmetry forbids. Where it makes a site's atoms differ, the largest is given. An NQR line leaves out the hyperfine field of that order, which would split it.", "The remaining notes are on the crystal's structure and ground state.", "r²SCAN can give a metal moments that are too large, or that the real one lacks, and can choose the wrong order."], "caution": "Some of these results are doubtful; see the notes after them.", "structure": {"cell": {"a": 6.763}, "sites": [["Mo", "4a", 0, 0, 0], ["Mn", "16e", 0.6239, 0.6239, 0.6239], ["Ga", "4c", 0.25, 0.25, 0.25]], "relaxed_in": "r²SCAN", "starting_structure": "a calculated one from the Alexandria database"}, "values": {"sites": {"Mo": {"Vzz_1e21_V_per_m2": -1.38, "asymmetry": 0.0, "isotope": "95Mo", "quadrupole_coupling_size_MHz": 0.737, "highest_NQR_line_MHz": 0.221}, "Mn": {"Vzz_1e21_V_per_m2": -3.7, "asymmetry": 0.62, "Vzz_axis": "at 42° to its shortest bond (to Mn)", "isotope": "55Mn", "quadrupole_coupling_size_MHz": 29.5, "highest_NQR_line_MHz": 8.31}, "Ga": {"Vzz_1e21_V_per_m2": -0.98, "asymmetry": 0.0, "isotope": "69Ga", "quadrupole_coupling_size_MHz": 4.07, "highest_NQR_line_MHz": 2.03}}}, "ground_state": {"method": "r²SCAN", "program": "dft", "energy_above_hull_meV_per_atom": 254, "magnetic_order": "antiferromagnetic"}, "notes_on_the_results": {"notes": ["By Löwdin's projections, Mn's d orbitals hold 5.87 electrons, and dxy + dx²−y² − (dxz + dyz)/2 − dz² is −0.12, with z along the axis of Vzz. These counts move charge from anions to cations, so they compare only between sites with like neighbours, and to about 0.03 electron. A positive imbalance makes Vzz more positive, but uneven p orbitals, which aren't counted, often outweigh it.", "At Mo and Ga, a coarser mesh of k-points may change the gradient by up to a quarter, or by 0.04 × 10²¹ V/m² where it is small.", "The remaining notes are on the crystal's structure and ground state.", "In its magnetic order, a distortion strains the crystal by up to 0.7% and shifts atoms by up to 0.04 Å, which is averaged out in the structure that is given."]}, "run_times": {"this_property": ["r²SCAN single point with electric field gradients, 2 runs (12 atoms, spin-polarised): 46 s (576 k-points) and 1.8 min (1,210 k-points) on 16 vCPUs (Intel Xeon).", "r²SCAN single point (12 atoms, 864 k-points, spin-polarised): 70 s on 16 vCPUs (Intel Xeon).", "Together these used 60 vCPU-minutes."]}}